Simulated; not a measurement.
{"formula": "RaCoTeO6", "space_group": "C2", "property": "effective masses", "method": {"name": "r²SCAN+U without spin–orbit coupling or phonons, as the bare bands' conductivity masses, averaged over each edge's carriers at 300 K", "program": "The DFT code and BoltzTraP2 26.3.1"}, "notes": ["A carrier's mass is the harmonic mean over directions.", "The distance to the next band is the least at one k-point, among the states within 0.1 eV of the edge.", "Spin–orbit coupling on its heavy atoms can change the masses markedly.", "The moments are held in their order, which a real crystal may have lost at 300 K. Another order, even of nearly the same energy, can halve or double a heavy mass.", "These masses can depend strongly on the U, and with the same U two codes differed by a quarter in one of our tests. Real carriers in such a crystal may hop as small polarons, which are left out.", "The remaining notes are on the crystal's structure and ground state.", "The crystal's structure is within 0.1 Å of space group P312.", "Nearly all the compounds of Ra from which the hull is built are copies of like elements' compounds, so a missing competing phase is likelier than usual.", "In our tests on oxides, the gap in r²SCAN with a U missed measured ones by 0.5 eV on average, and was about as often too wide as too narrow.", "r²SCAN+U can choose the wrong magnetic order, or give one to a crystal that really has none.", "With a U, an order of the d orbitals can distort a crystal far more than it really does."], "caution": "Some of these results are doubtful; see the notes after them.", "values": {"electron_mass_mₑ": 15, "electron_masses_by_direction_mₑ": {"at 4° from the normal to the bc plane": 6.6, "at 4° from c": 38, "along b": 42}, "electron_density_of_states_mass_mₑ": 9.9, "effective_density_of_conduction_states_at_300_K_per_cm3": 7.8e+20, "distance_to_the_next_conduction_band_of_its_spin_eV": 0.05, "hole_mass_mₑ": 8.8, "hole_masses_by_direction_mₑ": {"at 7° from [10−1]": 5.4, "along b": 9.8, "at 17° from [101]": 18}, "hole_density_of_states_mass_mₑ": 7.9, "effective_density_of_valence_states_at_300_K_per_cm3": 5.6e+20, "distance_to_the_next_valence_band_of_its_spin_eV": 0.09}, "structure": {"cell": {"a": 5.101, "b": 8.762, "c": 6.015, "beta": 90.54}, "sites": [["Ra", "2a", 0, 0, 0], ["Co", "2b", 0, 0.6701, 0.5], ["Te", "2b", 0, 0.3329, 0.5], ["O", "4c", 0.1097, 0.5032, 0.6806], ["O", "4c", 0.1888, 0.8024, 0.6799], ["O", "4c", 0.1976, 0.1918, 0.681]], "relaxed_in": "r²SCAN+U (U = 2.3 eV on Co)", "starting_structure": "a guess, made by putting other elements into another crystal's structure, with its cell estimated from like compounds, by learned potentials and a fit to DFT's volumes"}, "ground_state": {"method": "r²SCAN+U", "program": "dft", "energy_above_hull_meV_per_atom": 4, "magnetic_order": "antiferromagnetic"}, "notes_on_the_results": {"notes": ["The magnetic cell is twice as large as the crystal's primitive cell. That folds the bands, so the next band can be the same one, brought from another wavevector.", "The remaining notes are on the crystal's structure and ground state.", "The crystal's relaxation began in space group P312 with 9 atoms in the primitive cell, and didn't keep that symmetry."], "on_the_method": {"known_error": "We have no test on magnets or on bands as narrow as its electrons' and holes', whose masses depend strongly on the functional and the U, and whose real carriers often hop as small polarons."}}, "run_times": {"this_property": ["r²SCAN+U single point with band energies, 4 runs (18 atoms, 180 k-points, spin-polarised): from 2.7 min (bands at 57 k-points) to 5.5 min (bands at 320 k-points) on 16 vCPUs (Intel Xeon), summing to 16 min.", "BoltzTraP2, band interpolation and Boltzmann transport (18 atoms, 14 bands, 231 irreducible k-points): 8 s on 4 vCPUs (AMD EPYC).", "Together these used 4.3 vCPU-hours."]}}